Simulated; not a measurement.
{"formula": "AgFeO4", "space_group": "P-1", "property": "orbital make-up of the electronic states", "method": {"name": "r²SCAN+U (U = 2.5 eV on Fe), with Löwdin's projections of the states", "program": "our DFT code", "known_error": "In our tests on eleven compounds of Cr to Ni, VASP's U, which acts on other orbitals than our DFT code's, gave the d states 1 to 9 points more of the valence edge, in one made the lowest empty state another band's, and moved the d states' centre up by up to 0.4 eV and the anion's p down by up to 0.6 in the five where those were compared, while another choice of orbitals often changes a share by 10 to 60% of itself."}, "notes": ["Our DFT code projects the states on free atoms' orbitals, made orthogonal by Löwdin's method, and our own script averages over energy, so counts and shares are approximate.", "A shell's centre is the mean energy of the middle 80% of its filled states, over all its element's atoms, and its marks are the means around their 10% and 90% points. Its count includes its share of the bonds, so a formally empty shell has one too.", "What a shell has below the lowest energy that is counted, as in the 2s bands of N, O and F, is left out, so its count can be short.", "Energies are from the valence-band top, and states are counted down to −12 eV. A shell may have gaps between its marks, so its centre is a mean and needn't be a level. Weight in a distant band can pull a mark far out, and the centre too.", "The U lowers the filled states of the shell that it acts on and raises the empty ones, so these figures depend on its size.", "The shares of the highest filled and the lowest empty state are means over any states that are degenerate with them. Those within 0.3 eV can differ, since a flatter band nearby can outweigh that state.", "The rest of the states lies in shells that aren't named, such as most elements' outer s, or in no orbital, as between the atoms. Most metals' empty p shells aren't projected on, so their neighbours' counts and shares take in part of that weight.", "The remaining notes are on the crystal's structure and ground state.", "In our tests on oxides, the gap in r²SCAN with a U missed measured ones by 0.5 eV on average, and was about as often too wide as too narrow.", "r²SCAN+U can choose the wrong magnetic order, or give one to a crystal that really has none."], "caution": "The crystal's structure or ground state is in some doubt; see the notes after the results.", "values": {"filled_shells": {"Ag 4d": {"electrons_per_atom": 9.3, "centre_eV": -3.77, "lower_mark_eV": -5.8, "upper_mark_eV": -1.5}, "Fe 3d": {"electrons_per_atom": 5.7, "centre_eV": -5.67, "lower_mark_eV": -7.2, "upper_mark_eV": -2.0}, "O 2p": {"electrons_per_atom": 4.7, "centre_eV": -3.62, "lower_mark_eV": -7.7, "upper_mark_eV": -1.0}}, "shares_within_0.3_eV_of_the_valence_band_top_percent": {"O 2p": 59, "Ag 4d": 30, "Fe 3d": 6, "the rest": 5}, "shares_within_0.3_eV_of_the_conduction_band_bottom_percent": {"O 2p": 57, "Ag 4d": 29, "Fe 3d": 9, "the rest": 5}, "shares_of_the_highest_filled_state_percent": {"O 2p": 57, "Ag 4d": 30, "Fe 3d": 7, "the rest": 7}, "shares_of_the_lowest_empty_state_percent": {"O 2p": 60, "Ag 4d": 23, "Fe 3d": 10, "the rest": 7}}, "structure": {"cell": {"a": 4.753, "b": 5.1, "c": 6.334, "alpha": 84.99, "beta": 69.23, "gamma": 88.33}, "sites": [["Ag", "2i", 0.1777, 0.3756, 0.1474], ["Fe", "2i", 0.4823, 0.2353, 0.6027], ["O", "2i", 0.053, 0.9625, 0.9012], ["O", "2i", 0.2254, 0.5256, 0.6144], ["O", "2i", 0.3232, 0.0768, 0.4179], ["O", "2i", 0.4489, 0.698, 0.1345]], "relaxed_in": "r²SCAN+U (U = 2.5 eV on Fe)", "starting_structure": "a calculated one from the Alexandria database"}, "ground_state": {"method": "r²SCAN+U", "program": "our DFT code", "energy_above_hull_meV_per_atom": 170, "magnetic_order": "antiferromagnetic"}, "notes_on_the_results": {"notes": ["The remaining notes are on the crystal's structure and ground state.", "The crystal holds O₂ or O₃ units that are hardly reduced. They gain from oxygen's fitted energy without having reacted, so it looks more stable than it is.", "The electrons with a U may settle in several states, and this is the lowest that a search found in this cell."]}, "run_times": {"this_property": ["Our DFT code, r²SCAN+U single point with density of states (24 atoms, 120 k-points, 770-point k-mesh for the density of states, spin-polarised): 2.6 min on 16 vCPUs (Intel Xeon)."]}}